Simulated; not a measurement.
{"material": "amorphous Nb₀.₉Hf₀.₁O₂.₁N₀.₂₃ on InAs", "family": "amorphous insulators on silicon, germanium and other cubic channels", "design": {"channel": "InAs", "host": "Nb", "guest": "Hf", "share": 0.1, "nitrogen": 0.1}, "what": "one cell of amorphous Nb₀.₉Hf₀.₁O₂.₁N₀.₂₃", "formula": "Hf3Nb27N7O63", "method": "Quenched from the melt with the learned potential PET-MAD, which also gave the vibrations, and relaxed with its cell in r²SCAN (our DFT code). The gap with vibrations is from one snapshot, so its difference from the gap at rest is noisy. A gap is at Γ. It passes over one filled level for every 20 anions, and up to as many empty ones that are spread over fewer than ten atoms. The number of empty levels that are passed over is 0 in r²SCAN, 0 in HSE06, and in dielectric-dependent PBE0 0 at rest and 1 in the snapshot. So those four gaps may not all end on the same level. With no empty level passed over in each, and the same filled ones, the gaps would be 2.96, 3.85, 4.26 and 3.73 eV. Our DFT code is version 0.2.0, and VASP is version 6.6.1, in our patched build r10. PET-MAD gives forces in two ways, as the gradient of its energy and by a quicker direct prediction, which needn't agree with it. This cell was quenched with the gradient, and the glasses in the method's own check against measurements with the direct forces. The optical permittivity is from r²SCAN in VASP.", "check_against_measurements": {"summary": "This method failed its check, against internal photoemission from one group on 12 channels and photoemission from seven groups on silicon. Between channels, a change in the insulator's conduction edge over the channel's valence edge was 0.68 eV off (root mean square), where 0.5 was allowed and predicting no change gives 0.70. A change of insulator was 0.69 eV off for electrons, against 0.64, and 0.87 for holes, against 0.92. Without silica, both were about twice as far off as predicting no change. Against internal photoemission, the conduction edges of insulators other than silica lay 0.5 eV too low on silicon, on average, and 0.5 eV too high on germanium. Barriers for holes were 0.7 eV too high on average, and Al₂O₃'s and HfO₂'s on silicon 0.9 to 2.3 eV too high. Nine of the alloy channels weren't compared, SiGe among them. The channel's gap, which the barrier for electrons subtracts, is unchecked, as are the density, the permittivity and the bonds.", "properties": {}}, "caveats": ["By our own rule, a cell is partly crystallised if its cations' strongest Bragg peak is over half a perfect crystal's. Glassy ones have 0.15 to 0.4 of it, and some lie between.", "The hybrid's gaps of these glasses can miss those of real films by about 2 eV either way. Silica's is 9.9 eV against a measured 8.9 (Afanas'ev and Stesmans, 2000)."], "quench_ps": 13.8, "partly_crystallised": false, "density_g_cm3": 4.673, "optical_permittivity_zz": 4.837, "gap_ev": {"r2scan": 2.958, "hse06": 3.853, "dielectric_dependent_pbe0": 4.261, "dielectric_dependent_pbe0_with_vibrations": 3.869}, "cations": {"Hf": {"anions_around": 5.667, "median_bond_angstrom": 2.088}, "Nb": {"anions_around": 5.556, "median_bond_angstrom": 1.976}}, "largest_force_left_ev_angstrom": 0.048, "structure_from_learned_potential": {"lattice_angstrom": [[11.514, 0.0, 0.0], [0.0, 11.514, 0.0], [0.0, 0.0, 11.514]], "sites_fractional": [["O", 0.9628, 0.4375, 0.2438], ["Nb", 0.2354, 0.1693, 0.3765], ["N", 0.3778, 0.7038, 0.5491], ["O", 0.4445, 0.9319, 0.6567], ["Nb", 0.7388, 0.1946, 0.4706], ["O", 0.8442, 0.0792, 0.4468], ["N", 0.5675, 0.005, 0.2169], ["Nb", 0.4527, 0.7281, 0.2046], ["O", 0.3032, 0.0721, 0.9581], ["O", 0.7362, 0.4663, 0.8355], ["Nb", 0.375, 0.0148, 0.7797], ["O", 0.1937, 0.9291, 0.1263], ["O", 0.1514, 0.5669, 0.5278], ["O", 0.3902, 0.8638, 0.8745], ["O", 0.2975, 0.1315, 0.7042], ["Nb", 0.5567, 0.9583, 0.3737], ["Nb", 0.8141, 0.3497, 0.2283], ["Nb", 0.531, 0.2491, 0.9051], ["O", 0.5131, 0.1871, 0.0578], ["Nb", 0.7043, 0.5946, 0.7431], ["O", 0.5889, 0.4627, 0.4649], ["O", 0.6911, 0.431, 0.1734], ["O", 0.6807, 0.2522, 0.8677], ["Hf", 0.2623, 0.6274, 0.4085], ["N", 0.831, 0.8288, 0.0335], ["O", 0.9204, 0.8862, 0.7942], ["O", 0.5957, 0.1365, 0.4005], ["O", 0.1686, 0.3239, 0.683], ["O", 0.1651, 0.0145, 0.3533], ["O", 0.9199, 0.2875, 0.6166], ["O", 0.0446, 0.0735, 0.7252], ["O", 0.6087, 0.7703, 0.1084], ["Nb", 0.5673, 0.1738, 0.2124], ["N", 0.6448, 0.6524, 0.5781], ["N", 0.7868, 0.3312, 0.387], ["N", 0.6777, 0.7227, 0.8608], ["O", 0.5257, 0.7947, 0.3315], ["O", 0.0478, 0.5078, 0.7633], ["O", 0.2033, 0.6993, 0.978], ["O", 0.3963, 0.9627, 0.4293], ["Nb", 0.8473, 0.8916, 0.4105], ["Nb", 0.2493, 0.8519, 0.9766], ["Hf", 0.7872, 0.3257, 0.7362], ["O", 0.0755, 0.7394, 0.6838], ["O", 0.4899, 0.5726, 0.1744], ["O", 0.9138, 0.2773, 0.0998], ["Nb", 0.5486, 0.7928, 0.9549], ["O", 0.4878, 0.3987, 0.9741], ["Nb", 0.114, 0.4097, 0.1961], ["Nb", 0.0446, 0.9087, 0.686], ["O", 0.9677, 0.9084, 0.5465], ["O", 0.2164, 0.9175, 0.6465], ["O", 0.0053, 0.8443, 0.3031], ["O", 0.31, 0.1305, 0.2283], ["O", 0.4385, 0.323, 0.7779], ["O", 0.0624, 0.0981, 0.0264], ["O", 0.699, 0.2204, 0.6259], ["Nb", 0.0575, 0.2127, 0.6431], ["Nb", 0.0266, 0.5962, 0.6286], ["O", 0.9138, 0.245, 0.8442], ["O", 0.0956, 0.4752, 0.0421], ["O", 0.9181, 0.5609, 0.5117], ["Hf", 0.332, 0.2982, 0.6409], ["O", 0.6849, 0.9216, 0.465], ["O", 0.61, 0.9414, 0.969], ["O", 0.2686, 0.5088, 0.8519], ["O", 0.7218, 0.1995, 0.1998], ["Nb", 0.4885, 0.573, 0.5569], ["O", 0.4023, 0.8197, 0.0799], ["O", 0.1959, 0.518, 0.276], ["O", 0.4984, 0.1007, 0.8247], ["O", 0.8562, 0.6553, 0.7228], ["O", 0.345, 0.2272, 0.4776], ["O", 0.1166, 0.1649, 0.5041], ["Nb", 0.2199, 0.1234, 0.0821], ["O", 0.458, 0.6407, 0.9381], ["O", 0.1977, 0.2815, 0.0904], ["Nb", 0.1571, 0.8707, 0.2895], ["O", 0.7543, 0.4617, 0.6231], ["Nb", 0.7514, 0.5694, 0.4822], ["O", 0.156, 0.9054, 0.8651], ["O", 0.51, 0.3249, 0.2747], ["O", 0.3764, 0.4543, 0.5838], ["O", 0.2873, 0.7365, 0.2566], ["O", 0.6989, 0.5795, 0.3262], ["Nb", 0.4256, 0.5035, 0.8649], ["Nb", 0.9199, 0.167, 0.9864], ["Nb", 0.3344, 0.8614, 0.549], ["Nb", 0.8546, 0.7629, 0.8822], ["O", 0.202, 0.7979, 0.4393], ["Nb", 0.7284, 0.9265, 0.099], ["O", 0.7906, 0.9231, 0.2568], ["O", 0.803, 0.0651, 0.0251], ["O", 0.521, 0.5489, 0.7311], ["O", 0.4276, 0.5697, 0.3789], ["O", 0.1491, 0.286, 0.3105], ["Nb", 0.5643, 0.4793, 0.2936], ["O", 0.819, 0.7423, 0.4379], ["Nb", 0.1036, 0.5725, 0.9146], ["N", 0.9691, 0.6567, 0.9308]]}, "structure_after_r2scan": {"lattice_angstrom": [[10.817, 0.113, -0.057], [0.113, 12.008, -0.338], [-0.057, -0.338, 11.364]], "sites_fractional": [["O", 0.9486, 0.4342, 0.2347], ["Nb", 0.2227, 0.1904, 0.3891], ["N", 0.3845, 0.7066, 0.5403], ["O", 0.4669, 0.9317, 0.6562], ["Nb", 0.7368, 0.2016, 0.4794], ["O", 0.8417, 0.0957, 0.4276], ["N", 0.5544, 0.0045, 0.1987], ["Nb", 0.4735, 0.7287, 0.1732], ["O", 0.298, 0.0408, 0.937], ["O", 0.6644, 0.4562, 0.838], ["Nb", 0.3769, 0.0203, 0.7725], ["O", 0.2081, 0.9474, 0.1239], ["O", 0.1459, 0.5883, 0.4991], ["O", 0.387, 0.8518, 0.8512], ["O", 0.3076, 0.1378, 0.698], ["Nb", 0.5834, 0.9467, 0.3547], ["Nb", 0.7989, 0.3393, 0.2206], ["Nb", 0.5237, 0.2472, 0.927], ["O", 0.4471, 0.177, 0.0589], ["Nb", 0.6998, 0.5816, 0.7378], ["O", 0.5652, 0.4378, 0.4747], ["O", 0.6784, 0.4264, 0.1697], ["O", 0.69, 0.2441, 0.9076], ["Hf", 0.2564, 0.6462, 0.3844], ["N", 0.8615, 0.8365, 0.0301], ["O", 0.9008, 0.8807, 0.7774], ["O", 0.589, 0.1305, 0.3919], ["O", 0.1471, 0.3166, 0.7179], ["O", 0.1855, 0.0306, 0.3635], ["O", 0.8823, 0.2514, 0.6095], ["O", 0.0478, 0.0747, 0.7473], ["O", 0.6266, 0.7824, 0.093], ["Nb", 0.5357, 0.1591, 0.2233], ["N", 0.6487, 0.6139, 0.5796], ["N", 0.7707, 0.3339, 0.3905], ["N", 0.6847, 0.7179, 0.8543], ["O", 0.5498, 0.7879, 0.3078], ["O", 0.0951, 0.5413, 0.746], ["O", 0.2108, 0.7091, 0.9806], ["O", 0.4221, 0.942, 0.4237], ["Nb", 0.8703, 0.8967, 0.4161], ["Nb", 0.2468, 0.8601, 0.9706], ["Hf", 0.7557, 0.3105, 0.7507], ["O", 0.0682, 0.757, 0.6504], ["O", 0.473, 0.5743, 0.1932], ["O", 0.9109, 0.2705, 0.0932], ["Nb", 0.5439, 0.8024, 0.9315], ["O", 0.4942, 0.3923, 0.0041], ["Nb", 0.1096, 0.4116, 0.182], ["Nb", 0.0462, 0.9143, 0.6954], ["O", 0.9796, 0.946, 0.5476], ["O", 0.2311, 0.9251, 0.66], ["O", 0.0129, 0.8764, 0.2865], ["O", 0.3244, 0.1414, 0.2409], ["O", 0.4501, 0.3189, 0.7938], ["O", 0.0814, 0.1123, 0.0211], ["O", 0.6582, 0.2209, 0.6336], ["Nb", 0.0367, 0.206, 0.6672], ["Nb", 0.0263, 0.6104, 0.6183], ["O", 0.9167, 0.2451, 0.8313], ["O", 0.0939, 0.4672, 0.0284], ["O", 0.9155, 0.5368, 0.503], ["Hf", 0.322, 0.3059, 0.6636], ["O", 0.7014, 0.9265, 0.4758], ["O", 0.6204, 0.9355, 0.9513], ["O", 0.3021, 0.5047, 0.8793], ["O", 0.6916, 0.2047, 0.1822], ["Nb", 0.4694, 0.5613, 0.5673], ["O", 0.4101, 0.8341, 0.0621], ["O", 0.1897, 0.5271, 0.2543], ["O", 0.5039, 0.1043, 0.8337], ["O", 0.8657, 0.6431, 0.719], ["O", 0.34, 0.2498, 0.4893], ["O", 0.1057, 0.1787, 0.5182], ["Nb", 0.2564, 0.1329, 0.0795], ["O", 0.4863, 0.6423, 0.9834], ["O", 0.2138, 0.2806, 0.0878], ["Nb", 0.1768, 0.8939, 0.2855], ["O", 0.7724, 0.4414, 0.6483], ["Nb", 0.7507, 0.5029, 0.4806], ["O", 0.1271, 0.8872, 0.8627], ["O", 0.4839, 0.3265, 0.2673], ["O", 0.356, 0.4585, 0.6176], ["O", 0.2998, 0.7533, 0.2413], ["O", 0.6903, 0.5569, 0.3412], ["Nb", 0.4671, 0.5069, 0.8971], ["Nb", 0.9263, 0.1618, 0.9755], ["Nb", 0.3503, 0.8598, 0.5477], ["Nb", 0.8587, 0.7617, 0.8756], ["O", 0.2065, 0.8155, 0.4331], ["Nb", 0.7395, 0.9232, 0.0935], ["O", 0.764, 0.9183, 0.263], ["O", 0.8195, 0.0579, 0.0239], ["O", 0.5045, 0.579, 0.7456], ["O", 0.4004, 0.5419, 0.395], ["O", 0.1404, 0.2957, 0.3068], ["Nb", 0.5384, 0.4676, 0.2999], ["O", 0.8771, 0.7581, 0.4444], ["Nb", 0.1209, 0.5767, 0.9172], ["N", 0.9721, 0.6484, 0.9265]]}, "run_times": ["r²SCAN and HSE06 on the channel's crystal in our DFT code (8 atoms): 52 s on 16 vCPUs (AMD EPYC).", "melt and quench of the insulator on the channel with PET-MAD, 10 runs (256 atoms): 662 to 1,524 s each on 16 vCPUs (AMD EPYC, Intel Xeon).", "r²SCAN relaxation of the stack in our DFT code, 10 runs (256 atoms): 535 to 1,210 s each on 16 vCPUs (AMD EPYC, Intel Xeon).", "melt, quench and vibrations of the glass with PET-MAD, on its energy's gradient, 6 runs (100 atoms): 3,061 to 3,128 s each on 4 vCPUs (AMD EPYC).", "r²SCAN relaxation of the glass in our DFT code, 5 runs (100 atoms): 207 to 1,436 s each on 16 vCPUs (AMD EPYC, Intel Xeon).", "levels of the glass in our DFT code, once with HSE06 and twice with dielectric-dependent PBE0, 5 runs (100 atoms): 250 to 544 s each on 16 vCPUs (AMD EPYC, Intel Xeon).", "r²SCAN relaxation of the glass in our DFT code, with no result: 332 s on 16 vCPUs (Intel Xeon)."]}